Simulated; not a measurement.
{"formula": "La2MgNbO6", "space_group": "R-3", "property": "band gap", "method": {"name": "HSE06, without phonons or spin–orbit coupling", "program": "dft", "known_error": "In our one test on a magnet of a 4d or 5d metal HSE06's gap was about 2 eV wider than the measured one, and in 44 magnetic insulators of 3d metals it missed by 0.7 eV on average."}, "notes": ["Whether the gap is direct is judged in the zone of the magnetic cell, which is twice as large as the crystal's primitive cell and folds its bands.", "An atomic sphere holds only a third to three quarters of a 4d or 5d ion's spin.", "The remaining notes are on the crystal's structure and ground state.", "r²SCAN can choose the wrong magnetic order, or give one to a crystal that really has none."], "caution": "The crystal's structure or ground state is in some doubt; see the notes after the results.", "structure": {"cell": {"a": 5.759, "c": 13.313}, "sites": [["La", "6c", 0, 0, 0.2511], ["Mg", "3a", 0, 0, 0], ["Nb", "3b", 0, 0, 0.5], ["O", "18f", 0.0009, 0.4173, 0.7522]], "relaxed_in": "r²SCAN", "starting_structure": "a calculated one from the Alexandria database"}, "values": {"band_gap_eV": 1.92, "gap_type": "indirect", "least_direct_gap_eV": 2.05, "sizes_of_the_largest_moments_within_atomic_spheres_μB": {"Nb": 0.42}}, "ground_state": {"method": "r²SCAN", "program": "dft", "energy_above_hull_meV_per_atom": 45, "band_gap_eV": 0.87, "magnetic_order": "antiferromagnetic"}, "notes_on_the_results": {"notes": ["The remaining notes are on the crystal's structure and ground state.", "Another structure of this formula, one from the Materials Project in space group P2_1/c, lies 13 meV per atom below the crystal."]}, "run_times": {"this_property": ["HSE06 single point with band energies (20 atoms, 32 k-points, bands at 3 k-points, spin-polarised): 58 s on 16 vCPUs (AMD EPYC)."]}}